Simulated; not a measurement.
{"formula": "Y2ScGe2", "space_group": "Immm", "property": "plasma frequency and Fermi velocity", "method": {"name": "r²SCAN", "program": "The DFT code and BoltzTraP2 26.3.1", "known_error": "In our tests on 28 metals, its plasma frequencies missed the measured ones by 13% in the median and were mostly too high, most of all in the magnets Fe and FeSn, at 1.7 and 2.6 times the measured."}, "notes": ["BoltzTraP2 interpolated the bands from 707 irreducible k-points. The sums over the Fermi surface are at 300 K, without spin–orbit coupling, averaged over magnetic domains. The plasma frequency is Drude's, unscreened. All electrons are taken to have one mean free path λ, which isn't calculated. Correlations that make electrons heavier are left out.", "These are the figures of the magnetic order that is given, and can change much with that order.", "The remaining notes are on the crystal's structure and ground state.", "r²SCAN can give a metal moments that are too large, or that the real one lacks, and can choose the wrong order."], "values": {"plasma_frequency_eV": 2.18, "rms_fermi_velocity_1e5_m_per_s": 3.19, "resistivity_times_mean_free_path_1e-16_ohm_m2": 39.9, "lowest_plasma_frequency_eV": 1.16, "highest_plasma_frequency_eV": 3.24, "resistivity_times_mean_free_path_along_best_axis_1e-16_ohm_m2": 22.2, "resistivity_times_mean_free_path_along_worst_axis_1e-16_ohm_m2": 86.5}, "structure": {"cell": {"a": 4.214, "b": 6.14, "c": 8.962}, "sites": [["Y", "4i", 0, 0, 0.2988], ["Sc", "2b", 0, 0.5, 0.5], ["Ge", "4g", 0, 0.2831, 0]], "relaxed_in": "r²SCAN", "starting_structure": "a calculated one from the Alexandria database"}, "ground_state": {"method": "r²SCAN", "program": "dft", "energy_above_hull_meV_per_atom": 88, "magnetic_order": "antiferromagnetic"}, "notes_on_the_results": {"notes": ["The plasma frequency is 3.24 eV along b, 1.54 along a and 1.16 along c, with a root mean square of 2.18. On their own k-mesh, these sums have 0.41 states per eV and atom at the Fermi level.", "The resistivity times λ is 22.2 × 10⁻¹⁶ Ω m² along b, 54.1 along a and 86.5 along c, with a harmonic mean of 39.9.", "The remaining notes are on the crystal's structure and ground state.", "Another structure of this formula, one from Alexandria in space group P4/mbm, lies 52 meV per atom below the crystal."]}, "run_times": {"this_property": ["r²SCAN single point with band energies, 5 runs (10 atoms, 384 k-points, spin-polarised): from 31 s (bands at 112 k-points) to 73 s (bands at 320 k-points) on 16 vCPUs (Intel Xeon), summing to 4.8 min.", "BoltzTraP2, band interpolation and Boltzmann transport, 3 runs (10 atoms, 14 bands): from 4 s (112 irreducible k-points) to 6 s (707 irreducible k-points) on 4 vCPUs (Intel Xeon), summing to 14 s.", "Together these used 78 vCPU-minutes."]}}